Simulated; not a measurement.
{"formula": "Y2MoO3(SeO3)3", "space_group": "P-1", "property": "point defect", "of": {"defect": "Y vacancy", "site": ["Y", "2i", 0.2676, 0.3608, 0.4909]}, "method": {"name": "HSE06 supercell at one k-point, with the atoms held where r²SCAN left them after a search in PBEsol, and corrected for its size", "program": "VASP 6.6.1, with our DFT code for the band gap and the permittivities, and pydefect 0.10.1 for the correction", "known_error": "This sort of defect wasn't checked systematically, but donors' levels deeper than 0.1 eV were 0.3 eV from measured ones on average, and anion vacancies' 0.5 eV; it binds localised holes less deeply than our study in r²SCAN, by up to 2 eV in the widest gaps."}, "notes": ["VASP then ran HSE06 on six of the defect's structures and on the perfect cell, with the atoms held. Those are the states that were stable in r²SCAN or might become so, and the hybrid hasn't tested any other charge. The valence-band top is the perfect cell's highest level, moved by r²SCAN's step from its k-point to the true top, and the gap of 4.2 eV is HSE06's by our DFT code.", "At a charge of −1 or above, the vacancy's holes can bond the anions around it in many ways. So further starting structures brought those anions together, or moved one towards the empty site. The most promising new structures, if any, were also relaxed in r²SCAN, and count where it finds them clearly lower. A still lower one isn't ruled out.", "Only the nearest neighbours are listed, so longer bonds may be left out.", "In such a compound of Mo, HSE06's gap may be too wide as well as too narrow, and the levels' depths err with it.", "The remaining notes are on the crystal's structure and ground state.", "In a wide-gap oxide of Ti, V, Nb, Ta, Mo or W, the gap in r²SCAN is typically 0 to 15% below the measured edge of absorption, by our tests."], "caution": "Some of these results are doubtful; see the notes after them.", "structure": {"cell": {"a": 6.513, "b": 7.086, "c": 10.783, "alpha": 84.84, "beta": 73.19, "gamma": 86.46}, "sites": [["Y", "2i", 0.2027, 0.1825, 0.1686], ["Y", "2i", 0.2676, 0.3608, 0.4909], ["Mo", "2i", 0.2782, 0.1077, 0.7946], ["Se", "2i", 0.2026, 0.6604, 0.2167], ["Se", "2i", 0.2123, 0.8599, 0.5064], ["Se", "2i", 0.3424, 0.6368, 0.8578], ["O", "2i", 0.0402, 0.1916, 0.393], ["O", "2i", 0.0593, 0.8723, 0.1959], ["O", "2i", 0.0816, 0.6001, 0.3816], ["O", "2i", 0.1, 0.4996, 0.149], ["O", "2i", 0.1775, 0.8287, 0.8208], ["O", "2i", 0.2133, 0.1665, 0.9549], ["O", "2i", 0.2817, 0.0381, 0.5831], ["O", "2i", 0.3062, 0.3255, 0.7011], ["O", "2i", 0.3585, 0.662, 0.5403], ["O", "2i", 0.4269, 0.3453, 0.2706], ["O", "2i", 0.4499, 0.7282, 0.9617], ["O", "2i", 0.4533, 0.9752, 0.2323]], "relaxed_in": "r²SCAN", "starting_structure": "a measured one from the Crystallography Open Database"}, "values": {"host_band_gap_eV": 4.18, "stable_charges": null, "transition_levels": [{"charges": "+3/+1", "above_valence_band_eV": null, "below_conduction_band_eV": null}, {"charges": "+1/-1", "above_valence_band_eV": null, "below_conduction_band_eV": null}, {"charges": "-1/-3", "above_valence_band_eV": 1.97, "below_conduction_band_eV": 2.21}]}, "ground_state": {"method": "r²SCAN", "program": "our DFT code", "energy_above_hull_meV_per_atom": 0, "magnetic_order": "none"}, "notes_on_the_results": {"notes": ["Charges from +3 to −3 were calculated, in a supercell of 108 atoms whose images lie 9.9 Å apart. There, at one mean-value k-point, away from Γ, VASP relaxed 81 defect structures with PBEsol, and then, with r²SCAN, the best at each charge that the defect held. A relaxation stops, often at its first step in the second functional, once it is predicted to gain under 4 meV more in the first or 8 meV in the second, and that gain is counted. One that runs out of steps may have up to 50 meV left. The size correction (after Kumagai and Oba) uses a static permittivity of 9.2 to 13.0 by axis. Of two sites it is on the one that is lowest at a charge of −3, by 0.69 eV in PBEsol. Its other charges were started only there, and on another site its levels may differ.", "The study in r²SCAN has these doubts. At a charge of +3, but for the move of the valence-band top to HSE06's, holes are bound hardly more deeply than in the perfect crystal, if at all, and may lie on the host. So that charge isn't counted. By this method a hole also traps itself in the perfect crystal, by 0.62 eV, so no more than the rest of its depth binds it to the defect. Whether a charge more positive than +1 is stable isn't known, since that turns on an energy that this method can't give. The hybrid ran only on its structures, so a level beside a charge of +3 isn't settled here either.", "As the Fermi level rises through the gap, the defect's charge seems to go from +3 to +1, then −1, then −3. (+3/+1) isn't settled: at a charge of +2, its electron might trap itself in so polar a crystal, and no distortion that would trap it was calculated. Whatever that state's energy, the charges +3 and +1 cross 0.69 eV above the valence-band top and 3.49 eV below the conduction-band bottom. The charge of +1 may not be stable at all, since the state at a charge of +2 may lie lower. (+1/−1) isn't settled: at a charge of 0, its hole might trap itself in so polar a crystal, and no distortion that would trap it was calculated. Whatever that state's energy, the charges +1 and −1 cross 1.01 eV above the valence-band top and 3.17 eV below the conduction-band bottom, so the acceptor level is at least that deep. The charge of +1 may not be stable at all, since the state at a charge of 0 may lie lower. (−1/−3) lies 1.97 eV above the valence-band top and 2.21 eV below the conduction-band bottom. It takes more than one electron at once (negative U), and there the charge −2 lies 0.44 eV higher.", "Counting from the valence-band top, the study from r²SCAN's energies, in the same gap, has (+3/+1) unsettled at 0.58 eV; (+1/−1) unsettled at 0.95 eV; (−1/−2) at 1.72 eV; (−2/−3) at 1.92 eV. That study's energy at a charge of −2 isn't plain r²SCAN's, whose self-interaction tends to spread a carrier. The trapped hole's energy is taken from its orbital, as calculated in the same structure without that carrier. Not all of that study's levels are settled.", "At a charge of −3, its 8 nearest O (at first 2.31 to 2.47 Å away) move by 0.1 to 0.3 Å outwards. At a charge of −1, one O atom nearby moves 1.0 Å, and then has 1 Se at 1.65 Å, while one other O atom moves 0.7 Å. At a charge of +1, one O atom nearby moves 1.3 Å, and then has 1 O at 1.43 Å, while 3 other O atoms move 0.7 to 1.1 Å. At a charge of +3, one O atom nearby moves 1.2 Å, and then has 1 Se at 1.76 Å and 1 Mo at 2.05 Å, while 6 other O atoms move 0.7 to 0.9 Å.", "At a charge of −1, HSE06 leaves a force of 0.9 eV/Å, net of any in the perfect cell, on an atom, so that state might gain up to some tenths of an eV by relaxing. With self-interaction taken out, the study in r²SCAN traps a hole 1.92 eV from the valence-band top, at a charge of −2. Methods can differ by half an eV or more on such a carrier, even on one structure."]}, "run_times": {"this_property": ["Our DFT code, r²SCAN single point (36 atoms, 24 k-points): 10 s on 16 vCPUs (AMD EPYC).", "Our DFT code, HSE06 single point with band energies (36 atoms, 12 k-points, bands at 3 k-points): 4.8 min on 16 vCPUs (AMD EPYC).", "Our DFT code, r²SCAN single point with band energies (36 atoms, 48 k-points, bands at 4 k-points): 17 s on 16 vCPUs (AMD EPYC).", "Our DFT code, r²SCAN DFPT Γ-point phonons, permittivity and Born charges with their ground state (36 atoms, 24 k-points, further k-points of its own for the field's response): 2.1 min on 16 vCPUs (AMD EPYC).", "pydefect, finite-size charge corrections, 106 runs: 1 to 8 s each on 4 vCPUs, summing to 4.5 min.", "Its runs, timed or not, include those on the perfect crystal, and the semilocal search for the defect's structures."]}}